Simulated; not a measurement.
{"formula": "HfZrAu", "space_group": "I4mm", "property": "Bader charges", "method": {"name": "r²SCAN, with Bader's analysis of the density", "program": "our DFT code", "known_error": "In our tests on over 100 crystals, our DFT code's and VASP's mean charges of an element differed by 0.01 e in the median, and by about 0.3 e at most, in perchlorates, where our DFT code's match a calculation with all the electrons."}, "notes": ["A Bader charge is not an oxidation state: in a salt it's usually smaller, and in an alloy it also counts how the atoms share the space.", "Our own script averages the atoms' charges, and gives any maximum of the density on a bond between two like atoms of a non-metal or metalloid to those atoms.", "Electrons between the atoms, as in an electride, count as an atom's unless the density has a maximum there.", "The values leave out spin–orbit coupling."], "caution": "Some of these results are doubtful; see the notes after them.", "structure": {"cell": {"a": 3.265, "c": 11.676}, "sites": [["Hf", "2a", 0, 0, 0], ["Zr", "2a", 0, 0, 0.3218], ["Au", "2a", 0, 0, 0.6512]], "relaxed_in": "r²SCAN", "starting_structure": "a calculated one from the Open Quantum Materials Database"}, "values": {"mean_charges_e": {"Hf": null, "Zr": null, "Au": -1.54}, "mean_basin_volumes_Å3": {"Hf": 17.9, "Zr": 17.4, "Au": 25.3}, "electrons_outside_the_atoms_per_formula_unit": null}, "ground_state": {"method": "r²SCAN", "program": "our DFT code", "energy_above_hull_meV_per_atom": 0, "magnetic_order": "none"}, "notes_on_the_results": {"notes": ["The density has maxima away from the nuclei, whose 0.31 electrons per formula unit belong to no atom.", "Some are so faint that a small change of the density could remove them. Hf has +0.86 e with them and about +0.70 without and Zr has +0.99 e with them and about +0.84 without, so these charges are not settled.", "The basins leave out 2% of the cell, where the density is under 0.001 electrons per bohr³ or belongs to no atom."]}, "run_times": {"this_property": ["Our DFT code, r²SCAN single point with Bader charges (3 atoms, 3,200 k-points): 37 s on 4 vCPUs (AMD EPYC)."]}}